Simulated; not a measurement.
{"formula": "Sc2TiSnN", "space_group": "P4/mmm", "property": "relaxed structure and formation energy", "method": {"name": "r²SCAN", "program": "dft", "known_error": "On compounds other than oxides and halides in our tests, it missed measured formation enthalpies by 0.06 eV per atom and volumes by 1.6% on average. Its competing phases and elements may have used any of our builds. Put on one zero, their energies agreed within 0.13 meV per atom in nine of ten, but about one magnetic run in fifty ended in another state."}, "notes": ["A learned potential took the relaxation's first steps, and DFT finished it. No distortion of lower symmetry was looked for, except any that an order of spins or orbitals brings, so the crystal may be unstable against one.", "The values with spin–orbit coupling rest on a further run, with no atom moved and the spins started along c. All the others leave it out.", "The hull is built from a list of measured and predicted phases of these elements, in the same method. Most of those were relaxed by a learned potential and then loosely by DFT, which in a few left the potential's cell as it was.", "In our tests the cohesive energies of 22 transition metals missed by 0.4 eV per atom on average, and a compound carries its elements' errors in proportion.", "The states at the Fermi level are averaged over about 0.1 eV.", "Our list of phases has no other structure of this formula, so none was compared.", "r²SCAN can give a metal moments that are too large, or that the real one lacks, and can choose the wrong order."], "structure": {"cell": {"a": 4.509, "c": 4.122}, "sites": [["Sc", "2e", 0, 0.5, 0.5], ["Ti", "1a", 0, 0, 0], ["Sn", "1c", 0.5, 0.5, 0], ["N", "1b", 0, 0, 0.5]], "relaxed_in": "r²SCAN", "before_relaxation": {"source": "a calculated one from the Alexandria database", "space_group": "P4/mmm", "cell": {"a": 4.515, "c": 4.138}, "sites": [["Sc", "2e", 0, 0.5, 0.5], ["Ti", "1a", 0, 0, 0], ["Sn", "1c", 0.5, 0.5, 0], ["N", "1b", 0, 0, 0.5]]}}, "values": {"formation_energy_eV_per_atom": -1.188, "energy_above_hull_meV_per_atom": 63, "cohesive_energy_eV_per_atom": 5.35, "band_gap_eV": 0.0, "states_at_fermi_level_per_eV_per_atom": 0.44, "unenhanced_sommerfeld_coefficient_mJ_per_K2_per_mol_of_atoms": 1.05, "density_g_per_cm3": 5.36, "volume_Å3_per_atom": 16.76, "magnetic_order": "antiferromagnetic", "kind_of_order_is_decided_in_this_method": true, "net_moment_μB_per_formula_unit": 0.0, "formation_energy_with_spin_orbit_eV_per_atom": -1.189, "band_gap_with_spin_orbit_eV": 0.0, "states_at_fermi_level_with_spin_orbit_per_eV_per_atom": 0.44, "dimensions_of_bonding": 3, "is_polar": false, "nearest_neighbours_Å": {"Ti–N": 2.06, "Sc–N": 2.25, "Sc–Sn": 3.05}, "neighbours": {"Sc": "2 N at 2.25 Å (180° apart), 4 Ti at 3.05 Å, 4 Sn at 3.05 Å and 4 Sc at 3.19 Å", "Ti": "2 N at 2.06 Å (180° apart), 8 Sc at 3.05 Å and 4 Sn at 3.19 Å", "Sn": "8 Sc at 3.05 Å and 4 Ti at 3.19 Å [cuboctahedron]", "N": "2 Ti at 2.06 Å and 4 Sc at 2.25 Å [NTi₂Sc₄ octahedron]"}, "lowest_mixture_of_other_formulas": [{"formula": "Sc5Sn3", "space_group": "P6_3/mcm", "share_of_atoms": 0.533, "formation_energy_eV_per_atom": -0.753, "structure_is_from": "the Materials Project"}, {"formula": "Ti6N5", "space_group": "C2/m", "share_of_atoms": 0.183, "formation_energy_eV_per_atom": -1.854, "structure_is_from": "Alexandria"}, {"formula": "Ti2N", "space_group": "P4_2/mnm", "share_of_atoms": 0.15, "formation_energy_eV_per_atom": -1.458, "structure_is_from": "the Materials Project"}, {"formula": "ScN", "space_group": "Fm-3m", "share_of_atoms": 0.133, "formation_energy_eV_per_atom": -2.18, "structure_is_from": "the Materials Project"}], "energy_above_that_mixture_meV_per_atom": 63}, "notes_on_the_results": {"notes": ["The formation energy is relative to hcp Sc (ferromagnetic in r²SCAN, unlike the real metal; the moments lower that metal by about 40 meV per Sc atom), ω-Ti (lower in r²SCAN than its usual form), grey Sn and N₂ molecules."]}, "run_times": {"relaxation_and_ground_state": ["The learned potential PET-MAD, first guess at the structure, which DFT may not use (5 atoms): 11 s on 4 vCPUs (Intel Xeon).", "r²SCAN single point, 13 runs: from 8 s (5 atoms, 108 k-points, spin-polarised) to 30 s (10 atoms, 8×8×8 k-mesh, spin-polarised) on 4 vCPUs (AMD EPYC), summing to 3.5 min.", "r²SCAN single point (20 atoms, 160 k-points, spin-polarised, light settings): 21 s on 16 vCPUs (AMD EPYC).", "r²SCAN relaxation (5 atoms, 432 k-points, spin-polarised, 5 steps): 19 s on 4 vCPUs (AMD EPYC).", "r²SCAN relaxation, 2 runs (spin-polarised, 4 steps): 11 s (5 atoms, 1,024 k-points) and 16 s (10 atoms, 8×8×8 k-mesh) on 16 vCPUs (AMD EPYC).", "r²SCAN single point with band energies (10 atoms, 8×8×8 k-mesh, bands at 145 k-points, spin-polarised): 18 s on 16 vCPUs (AMD EPYC).", "r²SCAN single point with density of states (10 atoms, 5×5×5 k-mesh, 10×10×10 k-mesh for the density of states, spin-polarised): 13 s on 16 vCPUs (AMD EPYC).", "r²SCAN+SOC single point with density of states (10 atoms, 5×5×5 k-mesh, 10×10×10 k-mesh for the density of states): 32 s on 16 vCPUs (AMD EPYC).", "Together these used 46 vCPU-minutes."]}}